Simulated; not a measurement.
{"formula": "Bi(NO3)(SeO3)", "space_group": "C2/c", "property": "orbital make-up of the electronic states", "method": {"name": "r²SCAN+rVV10, with Löwdin's projections of the states", "program": "our DFT code", "known_error": "In our tests on 61 crystals, our DFT code and VASP agreed within 0.05 eV on a centre and 1 point on a share nine times in ten, but another choice of orbitals often changes a share by 10 to 60% of itself, and typically moves a centre by 0.1 eV, or by 0.3 for an early metal's d and 0.7 for a metal's p."}, "notes": ["Our DFT code projects the states on free atoms' orbitals, made orthogonal by Löwdin's method, and our own script averages over energy, so counts and shares are approximate.", "A shell's centre is the mean energy of the middle 80% of its filled states, over all its element's atoms, and its marks are the means around their 10% and 90% points. Its count includes its share of the bonds, so a formally empty shell has one too.", "What a shell has below the lowest energy that is counted, as in the 2s bands of N, O and F, is left out, so its count can be short.", "Energies are from the valence-band top, and states are counted down to −12 eV, or −17 for Bi 6s. A shell may have gaps between its marks, so its centre is a mean and needn't be a level. Weight in a distant band can pull a mark far out, and the centre too.", "The shares of the highest filled and the lowest empty state are means over any states that are degenerate with them. Those within 0.3 eV can differ, since a flatter band nearby can outweigh that state.", "The rest of the states lies in shells that aren't named, such as most elements' outer s, or in no orbital, as between the atoms.", "These states are calculated without spin–orbit coupling, which would split Bi 6p and Se 4p.", "The remaining notes are on the crystal's structure and ground state.", "Without spin–orbit coupling, a wide gap in r²SCAN+rVV10 of an oxide of Bi is typically within about 10% of the measured edge of absorption.", "With spin–orbit coupling a gap in r²SCAN+rVV10 is usually too narrow, so it needn't be nearer the real one than the gap without."], "caution": "The crystal's structure or ground state is in some doubt; see the notes after the results.", "values": {"filled_shells": {"Bi 6s": {"electrons_per_atom": 1.9, "centre_eV": -7.99, "lower_mark_eV": -11.5, "upper_mark_eV": -1.0}, "Bi 6p": {"electrons_per_atom": 1.3, "centre_eV": -4.12, "lower_mark_eV": -8.5, "upper_mark_eV": -1.3}, "N 2p": {"electrons_per_atom": 1.8, "centre_eV": -7.9, "lower_mark_eV": -8.5, "upper_mark_eV": -7.3}, "Se 4p": {"electrons_per_atom": 2.1, "centre_eV": -4.73, "lower_mark_eV": -7.0, "upper_mark_eV": -1.4}, "O 2p": {"electrons_per_atom": 4.7, "centre_eV": -2.99, "lower_mark_eV": -8.1, "upper_mark_eV": -0.7}}, "shares_within_0.3_eV_of_the_valence_band_top_percent": {"O 2p": 82, "Bi 6s": 6, "Se 4p": 4, "Bi 6p": 3, "the rest": 5}, "shares_within_0.3_eV_of_the_conduction_band_bottom_percent": {"O 2p": 46, "N 2p": 30, "Bi 6p": 12, "Se 4p": 5, "the rest": 6}, "shares_of_the_highest_filled_state_percent": {"O 2p": 78, "Bi 6s": 6, "Se 4p": 6, "Bi 6p": 3, "the rest": 7}, "shares_of_the_lowest_empty_state_percent": {"O 2p": 42, "N 2p": 30, "Bi 6p": 17, "Se 4p": 4, "the rest": 7}}, "structure": {"cell": {"a": 15.289, "b": 4.907, "c": 14.026, "beta": 112.85}, "sites": [["Bi", "8f", 0.1932, 0.161, 0.1022], ["N", "8f", 0.0555, 0.3443, 0.597], ["Se", "8f", 0.1342, 0.1175, 0.3289], ["O", "8f", 0.0068, 0.1439, 0.596], ["O", "8f", 0.0391, 0.4245, 0.1223], ["O", "8f", 0.1265, 0.3182, 0.57], ["O", "8f", 0.1704, 0.4452, 0.3436], ["O", "8f", 0.1977, 0.0253, 0.7631], ["O", "8f", 0.2038, 0.0369, 0.9433]], "relaxed_in": "r²SCAN+rVV10", "starting_structure": "a calculated one from the Open Quantum Materials Database"}, "ground_state": {"method": "r²SCAN+rVV10", "program": "our DFT code", "energy_above_hull_meV_per_atom": 0, "magnetic_order": "none"}, "notes_on_the_results": {"notes": ["The remaining notes are on the crystal's structure and ground state.", "The ground state's band edges weren't searched for again with spin–orbit coupling, so its gap with that may be too wide."]}, "run_times": {"this_property": ["Our DFT code, r²SCAN+rVV10 single point with density of states (36 atoms, 6×6×6 k-mesh, 12×12×12 k-mesh for the density of states): 5.0 min on 16 vCPUs (AMD EPYC)."]}}